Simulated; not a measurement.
{"formula": "Ag3ZrTe4", "space_group": "P-43m", "property": "optical response and colour of a metal", "method": {"name": "r²SCAN+rVV10", "program": "dft", "known_error": "In our tests on 21 metals, its reflectance near 633 nm missed the measured one by 4 percentage points in the median, but by 19 to 28 in copper, TiN and AuAl₂, and in an earlier test by 38 in VN."}, "notes": ["The spectrum is that of independent particles, without local fields or spin–orbit coupling. The free electrons' damping isn't calculated, but taken as 0.1 eV. The transitions between bands are smeared by 0.1 eV, and their lifetimes, which would smooth peaks and dips, are left out.", "A reflectance is a flat surface's at normal incidence, and the colour is that of its mirror reflection in daylight. They and ε are means over polarisations. The film is free-standing and has that mean ε, and the sunlight is AM1.5G. The sphere is far smaller than the wavelength, and a value for a range is a mean over photon energy.", "r²SCAN+rVV10 puts the filled d bands of Ag too high, so any transitions from them begin too low, in a true metal by some tenths of an eV.", "The lowest plasmon is taken as the first energy at which ε₁ rises through zero with an ε₂ under 2, or under 5 if that zero is sharp. The strongest peak of energy loss can lie far higher."], "structure": {"cell": {"a": 6.327}, "sites": [["Ag", "3c", 0, 0.5, 0.5], ["Zr", "1b", 0.5, 0.5, 0.5], ["Te", "4e", 0.2435, 0.2435, 0.2435]], "relaxed_in": "r²SCAN+rVV10", "starting_structure": "a calculated one from the Alexandria database"}, "values": {"unscreened_plasma_energy_of_free_electrons_eV": 2.15, "lowest_plasmon_eV": 4.94, "interband_onset_eV": null, "width_of_clear_window_above_plasmon_eV": 0.0, "reflectance_percent": {"450 nm": 35, "550 nm": 26, "633 nm": 20, "650 nm": 19}, "permittivity_at_633_nm": {"ε1": 6.9, "ε2": 0.18}, "interband_ε2": {"0.5 eV": 12, "0.75 eV": 3.7, "1 eV": 4.7, "1.25 eV": 2.9, "1.5 eV": 1.3, "2 eV": 0.11, "3 eV": 9.0, "5 eV": 3.5}, "colour_CIELAB": {"L*": 58, "a*": -4, "b*": -12, "C*": 13}, "sunlight_absorbed_by_an_opaque_piece_percent": 74, "daylight_through_a_10_nm_film_percent": 76, "absorption_of_a_small_sphere_in_water_um2_per_um3": {"400 to 700 nm": 4.8, "700 to 1350 nm": 7.3}, "mean_interband_ε2_from_800_to_2500_nm": 4.1}, "ground_state": {"method": "r²SCAN+rVV10", "program": "dft", "energy_above_hull_meV_per_atom": 95, "magnetic_order": "none"}, "notes_on_the_results": {"notes": ["The mean ε₁ first rises through zero at 0.85 eV, but with an ε₂ of 4.3 that is too damped to count as a plasmon. With such a loss a zero counts only if its width is under a fifth of its energy, and this one's width is 0.35 eV. The lowest zero that is sharp, or has little loss, is the plasmon at 4.94 eV.", "Up to 8 eV, the mean ε₂ of the transitions between bands has local peaks of 11 at 3.6 eV and 8.5 at 6.7 eV. It is already over 1 at 0.3 eV, the lowest energy that is looked at, so no onset is given. But it falls under 1 higher up. Counting only energies below 5 eV, it stays there longest from 1.54 eV, and that stretch ends at 2.37 eV. It is over 1 at the plasmon, so no clear window, in which it would stay under 1, opens there.", "Between 0.5 and 5 eV, a small sphere of it in water absorbs with its most prominent peak at 4.91 eV, where its cross-section for each volume is 76 μm² per μm³ and ε is −0.27 + 4.5i. The sphere's plasmon needs ε₁ near −3.5 and a small ε₂."]}, "run_times": {"this_property": ["r²SCAN+rVV10 single point with independent-particle optics (8 atoms, 256 k-points, 74 empty bands, k·p interpolation between the k-points): 18 min on 4 vCPUs (AMD EPYC)."]}}